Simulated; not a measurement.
{"formula": "Ba2Ir3PdSn4", "space_group": "P-4m2", "property": "Mössbauer parameters", "of": {"nucleus": "193Ir"}, "method": {"name": "r²SCAN", "program": "dft", "known_error": "These runs use's own PAW data, which differ from the ground state's."}, "notes": ["Spin–orbit coupling is left out, which can move the gradients at and beside Ir and Sn. In our tests it moved some heavy elements' by next to nothing, and Bi's in Bi₂Se₃ by over half."], "values": {"sites": {"Ir1": {"isomer_shift_mm_per_s": 0.0, "quadrupole_splitting_mm_per_s": 1.21, "Vzz_1e21_V_per_m2": 7.87, "asymmetry": 0, "Vzz_axis": "along c"}, "Ir2": {"isomer_shift_mm_per_s": 0.2, "quadrupole_splitting_mm_per_s": -1.21, "Vzz_1e21_V_per_m2": -7.85, "asymmetry": 0.07, "Vzz_axis": "along c (towards a neighbouring Sn)"}}, "mean_isomer_shift_mm_per_s": 0.14}, "structure": {"cell": {"a": 4.724, "c": 10.596}, "sites": [["Ba", "2g", 0, 0.5, 0.2448], ["Ir", "1a", 0, 0, 0], ["Ir", "2g", 0, 0.5, 0.6258], ["Pd", "1b", 0.5, 0.5, 0], ["Sn", "1c", 0.5, 0.5, 0.5], ["Sn", "1d", 0, 0, 0.5], ["Sn", "2g", 0, 0.5, 0.8784]], "relaxed_in": "r²SCAN", "starting_structure": "a calculated one from the Alexandria database"}, "ground_state": {"method": "r²SCAN", "program": "dft", "energy_above_hull_meV_per_atom": 20, "magnetic_order": "none"}, "notes_on_the_results": {"notes": ["The parameters are for atoms at rest. Velocities are for the γ ray of 73 keV. The splitting has the sign of eQVzz, for the ground level's tabulated quadrupole moment Q of +751 mb (Stone, IAEA, INDC(NDS)-0833, 2021). A site's number counts its element's sites in the structure's order.", "By Löwdin's projections in the DFT code, Ir1's d orbitals hold 8.23 electrons, and dxy + dx²−y² − (dxz + dyz)/2 − dz² is −0.25, with z along the axis of Vzz; Ir2's d orbitals hold 8.25 electrons, and dxy + dx²−y² − (dxz + dyz)/2 − dz² is −0.03, with z along the axis of Vzz. These counts move charge from anions to cations, so they compare only between sites with like neighbours, and to about 0.03 electron. A positive imbalance makes Vzz more positive, but uneven p orbitals, which aren't counted, often outweigh it.", "The isomer shift is against Ir metal, from the density at the nucleus by a straight line that is fitted to the measured shifts of 7 sites. So few sites make the known error itself unsure, and five of them are complex ions, which we calculated in salts of our own choice."]}, "run_times": {"this_property": ["r²SCAN single point with electric field gradients (10 atoms, 1,620 k-points): 2.8 min on 4 vCPUs (Intel Xeon).", "r²SCAN single point with electric field gradients on a coarser k-mesh as a check (10 atoms, 768 k-points): 36 s on 4 vCPUs (Intel Xeon).", "r²SCAN single point (10 atoms, 384 k-points): 86 s on 4 vCPUs (AMD EPYC).", "Together these used 19 vCPU-minutes."]}}